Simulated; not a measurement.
{"formula": "Y2In", "space_group": "P6_3/mmc", "property": "magnetic ground state among collinear orders", "method": {"name": "r²SCAN", "program": "dft", "known_error": "On metals with no moment on V to Ni or in an f shell in our tests, it told rightly whether a magnet has a net moment or is an antiferromagnet in 4 of 7, gave moments to 7 of 18 that have no magnetic order, and made weak magnets' moments several times too large. Its competing phases and elements may have used one too. Put on one zero, their energies agreed within 0.13 meV per atom in nine of ten, but about one magnetic run in fifty ended in another state."}, "notes": ["The moments are spins alone, and a site's is that within a sphere whose radius is about 0.4 of its atom's shortest bond.", "A label such as Y1 counts that element's sites, in the structure's order.", "r²SCAN can give a metal moments that are too large, or that the real one lacks, and can choose the wrong order."], "caution": "Some of these results are doubtful; see the notes after them.", "values": {"magnetic_order": "antiferromagnetic", "kind_of_order_is_decided_in_this_method": false, "net_moment_μB_per_formula_unit": 0.0, "site_moments_μB": {"Y1": [0.34, -0.34], "Y2": [0.19, -0.19, 0.11, -0.11], "In": [0.08, -0.08, 0.0]}, "list_of_orders": [{"order": "parallel spins", "energy_meV_per_magnetic_atom": 0}, {"order": "the ground state's order (spins opposed in 1/3 of the Y1–Y1 pairs at 5.39 Å)", "energy_meV_per_magnetic_atom": 5.8}, {"order": "spins opposed in 2/3 of the Y1–Y1 pairs at 5.39 Å (0.3 μB on only half of the Y)", "energy_meV_per_magnetic_atom": 14.2}, {"order": "no moments", "energy_meV_per_magnetic_atom": 28}]}, "structure": {"cell": {"a": 5.399, "c": 6.756}, "sites": [["Y", "2a", 0, 0, 0], ["Y", "2c", "1/3", "2/3", 0.25], ["In", "2d", "1/3", "2/3", 0.75]], "relaxed_in": "r²SCAN", "starting_structure": "a measured one from the Crystallography Open Database"}, "ground_state": {"method": "r²SCAN", "program": "dft", "energy_above_hull_meV_per_atom": 0}, "notes_on_the_results": {"notes": ["By their coarse meshes of k-points, the list's energies can be several meV off.", "The magnetic order is undecided, since the lowest states are too close to rank with confidence. One of them has a net moment of 0.9 μB per formula unit, and the values are for another. Spins are parallel out to 4.60 Å, and opposed in 1/3 of the Y1–Y1 pairs at 5.40 Å and in none of the Y2–Y2 pairs at 5.40 Å.", "This is the lowest state found from ten collinear starts. The list's distances and energies, per magnetic atom, are from rougher runs with fewer k-points, on the structure relaxed from parallel spins. With the two compared states relaxed and with the full k-points, this state lies 2.7 meV per magnetic atom below parallel spins. The atoms that count as magnetic here are 3/4 of the Y.", "In its magnetic order, a distortion strains the crystal by up to 0.3% and shifts atoms by up to 0.09 Å, which is averaged out in the structure that is given."]}}